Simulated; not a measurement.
{"formula": "Sc6FeTe2", "space_group": "P-62m", "property": "surface energy and work function", "of": {"face": "(1 1 -2 0)", "terminations": ["Sc, with 2 Sc at 2.10 Å beneath it as cut", "Sc, with 2 Sc at 0.31 Å and FeTe2 at 1.82 Å beneath it as cut"]}, "method": {"name": "r²SCAN on a slab", "program": "dft", "known_error": "In our r²SCAN tests on four faces of Fe and Ni, work functions were 0.25 to 1.0 eV too low, and Fe's mean surface energy matched measurement; other magnets' are untested."}, "notes": ["Those differ slightly, which adds to the error of any difference between the runs, and can by itself fail a check.", "The slab was started in the crystal's magnetic order, and no other was tried at the face.", "The surface stress is rough: in our test on one face of a metal, it went from 0.8 to 1.9 N/m with the mesh and the thickness.", "The moments are sizes, for each element's outermost atoms, however deep those lie. Each is within a sphere whose radius is about 0.4 of its atom's shortest bond, so a change in that bond at the face changes the value by that alone.", "The cut isn't flat, but goes round some atoms.", "The cut breaks 23.3 Sc–Te (3.02 to 3.06 Å) and 15.5 Sc–Sc (3.47 Å) bonds per nm², for the two new faces together.", "The slab's two sides differ, so its energy and stress are their means, and any pair of numbers is in the order of the terminations.", "The slab is bare and stoichiometric. A learned potential (PET-OMat) chose its cut and starting positions, from which r²SCAN relaxed it, with its middle held. A reconstruction may have been missed, and no other thickness was tried.", "The values leave out spin–orbit coupling.", "The remaining notes are on the crystal's structure and ground state.", "r²SCAN can give a metal moments that are too large, or that the real one lacks, and can choose the wrong order."], "values": {"mean_surface_energy_J_per_m2": 0.97, "work_function_eV": [3.02, 3.16], "mean_tensile_surface_stress_averaged_over_directions_N_per_m": 0.4, "outer_atoms_move_out_from_slab_middle_A": [{"Sc": -0.2}, {"Sc": 0.12}], "moment_within_spheres_of_topmost_atoms_μB": [{"Fe": 2.24}, {"Fe": 2.06}], "their_moment_within_spheres_in_the_crystal_μB": [{"Fe": 2.39}, {"Fe": 2.39}]}, "structure": {"cell": {"a": 7.711, "c": 3.852}, "sites": [["Sc", "3f", 0.3905, 0, 0], ["Sc", "3g", 0.7645, 0, 0.5], ["Fe", "1a", 0, 0, 0], ["Te", "2d", "1/3", "2/3", 0.5]], "relaxed_in": "r²SCAN", "starting_structure": "a calculated one from the Materials Project", "slab": {"atoms": 27, "thickness_A": 11.6, "surface_cell": {"a": 3.85, "b": 13.36, "gamma": 90.0}}}, "ground_state": {"method": "r²SCAN", "program": "dft", "energy_above_hull_meV_per_atom": 0, "magnetic_order": "ferromagnetic"}, "notes_on_the_results": {"notes": ["Another cut of this face gives 0.95 J/m², as the mean of its two sides."]}, "run_times": {"this_property": ["The learned potential PET-OMat, first guess at the structure, which DFT may not use (9 atoms): 7 s on 4 vCPUs (Intel Xeon).", "The learned potential PET-OMat, screening and relaxations of candidate slabs, 3 runs (at most 96 atoms): from 26 s (1 face) to 2.0 min (9 faces) on 16 vCPUs, summing to 3.3 min.", "r²SCAN relaxation in a fixed cell, 3 runs (spin-polarised, cell with vacuum): from 1.8 min (27 atoms, 30 k-points, 4 steps) to 2.2 min (27 atoms, 30 k-points, 5 steps) on 16 vCPUs (AMD EPYC), summing to 6.3 min.", "r²SCAN single point, 7 runs (spin-polarised): from 34 s (9 atoms, 1,088 k-points) to 3.0 min (18 atoms, 120 k-points, cell with vacuum) on 16 vCPUs (AMD EPYC), summing to 14 min.", "r²SCAN relaxation in a fixed cell (27 atoms, 25 k-points, spin-polarised, cell with vacuum, 6 steps): 6.6 min on 16 vCPUs (AMD EPYC).", "Together these used 8.2 vCPU-hours.", "These runs were for 4 cuts of its faces together."]}}